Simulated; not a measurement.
{"material": "amorphous SiO₂/largely crystalline HfO₂ with an oxide layer of 75% Li and 25% Dy", "family": "dipole layers between amorphous silica and largely crystalline hafnia", "design": {"dopant": "Li", "codopant": "Dy", "share": 25}, "added_cations_1e14_per_cm2": {"Dy": 1.81, "Li": 5.44}, "method": "Learned potentials made this structure. NEP89 quenched the two films, and PET-MAD relaxed them, and then, with every mass set to 25 u, melted the middle of the stack at 5000 K, held it at 3200 K for 4.5 ps, cooled it to 1400 K in 9 ps and then to 100 K, and relaxed it. r²SCAN in our DFT code at 500 eV (PAW, Γ point, dipole correction) then relaxed it for up to 12 steps, towards 0.12 eV/Å. Atoms tagged 0 stayed where the potentials put them, and those tagged 2 moved as one body. The undoped stacks' and crystalline oxides' values were calculated beforehand in our DFT code, with the same PAW files. A threshold shift is the vacuum step of a blank, which is the same stack with a layer of HfO₂, less this stack's. The learned potential is poor for open 4f shells, so it melted Y in place of Dy, and only the DFT relaxation tells the two apart. There Dy is trivalent, with its 4f electrons held in the core, so their levels are left out of the gap.", "check_against_measurements": "This method missed its check: for six elements, differences between mean shifts were 0.32 V off, where 0.25 was allowed and predicting no change gives 0.44. That supports a large change's direction, and not its size. The other quantities are unchecked. Measured with Dy alone, in other stacks: about −0.25 V from a 1 nm cap, of which an unknown share reached the interface (Van Elshocht et al., Journal of Vacuum Science and Technology B 27, 209, 2009). No measured shift was compared for Li.", "limits": "There is no silicon channel, gate metal or fixed charge, and the layer was put at the interface by hand. The potentials have no explicit long-range electrostatics. PET-MAD's energies favour large dipoles more than r²SCAN's do, so it probably exaggerates differences between layers. The slab's free faces can set its gap. The melt's height is fixed by an assumed volume for each oxide, which the added thickness mostly repeats.", "note": "This is one small glass. Its step scatters from glass to glass by 0.6 to 1.2 V, depending on the layer, so only the mean of many is a prediction. A state's shares are as our DFT code divides it among the atoms, and another division would give other shares.", "caution": "Some of these results are doubtful; see the notes after them.", "zero_of_the_shifts": "The blank only adds HfO₂ to HfO₂, which should shift nothing, yet its vacuum step lies 0.26 ± 0.05 V from that of the stack with no layer, for an unknown cause. So the zero of these shifts is unsure by about that much, and those from the blank were mostly more negative than the measured ones.", "threshold_shift_of_all_cells_V": {"mean": -0.707, "standard_error": 0.075, "cells": 128, "mean_from_the_stack_with_no_layer": -0.443}, "r2SCAN": {"vacuum_step_hafnia_less_silica_eV": -1.075, "slab_gap_eV": 4.248, "highest_filled_state_shares": {"O": 0.94, "Si": 0.01, "Hf": 0.03, "Li": 0.02, "Dy": 0.0}, "lowest_empty_state_shares": {"O": 0.41, "Si": 0.0, "Hf": 0.59, "Li": 0.0, "Dy": 0.0}, "threshold_shift_V": 0.077, "largest_force_left_eV_per_angstrom": 0.099, "dopants": {"Dy": {"effective_coordination_number": 4.39, "oxygen_bond_angstrom": 2.227, "share_of_its_oxygens_on_Si": 0.6, "share_of_its_oxygens_on_Hf": 0.5}, "Li": {"effective_coordination_number": 3.1, "oxygen_bond_angstrom": 1.924, "share_of_its_oxygens_on_Si": 0.69, "share_of_its_oxygens_on_Hf": 0.56}}, "Si_O_Si_bridges": 42, "oxygens_on_one_Si": 13, "O_O_bonds": 0}, "structure_from_the_learned_potentials": {"cell_angstrom": [10.5, 10.5, 28.0], "elements": "O O Si Si Si Si O Si O O O Si O O O O O O O O Si Si Si Si O O O O O O O Si O O O O O O Si O Si O O O Si Si Si Si O O Si Si Si O O O Si O O O O O O Si Si Si O O O O O O Hf O O O Hf O Hf O O Hf Hf O Hf O O O O Hf O Hf Hf O O O O O O O O O O O O O O O O Hf O O Hf Hf O Hf O O O O Hf Hf Hf O Hf Hf Hf Hf O O O O O O Hf O O O O Hf Hf O O Hf Li Dy O O Li O Dy Li Li Li O O Li O", "tags": "01000011111001110101001001000010001001101101101111101111101100010011000011211122222122212221112211222121211111121222211212121221121122211211212111111111111111", "positions_angstrom": [[1.488, 1.186, 6.998], [3.312, 1.313, 9.951], [5.208, 3.607, 6.342], [2.001, 6.512, 8.563], [0.108, 1.765, 7.693], [2.524, 10.424, 6.772], [1.991, 3.141, 11.225], [7.83, 0.565, 11.977], [5.561, 5.393, 15.174], [4.203, 2.219, 13.605], [4.428, 9.376, 10.161], [10.142, 4.735, 7.993], [2.964, 9.984, 8.291], [10.258, 9.315, 9.867], [2.083, 9.005, 11.532], [10.198, 8.929, 12.356], [0.076, 7.246, 5.199], [7.277, 8.977, 17.563], [6.92, 10.474, 6.211], [4.109, 7.508, 11.863], [5.449, 0.636, 6.545], [6.545, 5.991, 6.484], [4.848, 6.043, 11.808], [3.738, 6.014, 6.207], [5.057, 3.62, 7.959], [6.64, 3.712, 9.942], [7.717, 6.801, 5.728], [5.443, 2.107, 5.866], [2.614, 6.814, 5.375], [1.752, 9.341, 5.841], [2.514, 7.22, 9.88], [5.653, 4.68, 9.022], [9.348, 0.839, 7.184], [1.266, 7.563, 7.567], [8.462, 7.294, 10.075], [9.539, 5.99, 7.172], [3.376, 6.123, 7.792], [6.299, 6.33, 12.37], [9.134, 5.827, 10.514], [9.103, 8.836, 6.314], [3.326, 8.324, 10.75], [0.604, 1.891, 9.23], [10.342, 3.314, 7.212], [8.255, 2.047, 11.328], [7.45, 3.478, 11.322], [9.23, 7.217, 6.128], [5.791, 2.066, 13.397], [5.833, 9.624, 18.015], [4.791, 5.395, 10.252], [9.164, 4.716, 9.286], [1.761, 1.803, 10.42], [4.172, 0.146, 9.17], [9.626, 9.243, 13.957], [8.335, 4.844, 11.639], [0.065, 6.084, 11.109], [8.925, 9.627, 15.397], [0.596, 9.656, 11.242], [7.96, 9.428, 8.408], [0.984, 0.711, 11.382], [7.875, 9.855, 10.907], [6.523, 4.466, 5.916], [3.907, 4.44, 5.779], [3.986, 0.092, 6.025], [8.639, 8.92, 9.819], [1.427, 7.761, 5.95], [8.323, 10.082, 6.982], [6.504, 3.429, 12.692], [2.613, 0.627, 15.499], [5.176, 6.732, 6.017], [1.083, 5.178, 8.603], [6.45, 5.825, 8.135], [5.37, 0.556, 8.164], [7.666, 1.805, 18.666], [3.051, 7.872, 15.316], [7.504, 4.278, 20.979], [0.748, 9.22, 14.514], [5.72, 4.798, 17.13], [9.261, 5.696, 19.059], [7.504, 8.058, 22.358], [0.509, 6.812, 20.776], [4.004, 4.283, 20.988], [5.755, 5.394, 21.262], [4.002, 8.061, 22.364], [2.542, 4.177, 15.402], [5.754, 0.15, 21.27], [0.504, 4.282, 20.988], [9.254, 1.512, 22.751], [4.362, 3.306, 17.232], [2.253, 1.517, 22.758], [4.004, 2.813, 22.382], [5.754, 1.514, 22.748], [0.517, 7.081, 18.597], [7.498, 7.198, 18.695], [2.233, 5.608, 19.129], [2.254, 9.21, 22.795], [2.254, 3.962, 22.801], [4.781, 10.036, 16.903], [9.224, 0.422, 19.199], [9.25, 3.958, 22.8], [0.507, 9.536, 20.978], [3.996, 1.564, 20.795], [5.424, 8.261, 18.844], [2.252, 6.767, 22.741], [6.393, 1.803, 14.865], [7.502, 1.56, 20.793], [0.68, 0.105, 17.466], [9.305, 8.199, 18.835], [7.248, 3.485, 17.493], [5.698, 5.707, 19.021], [1.967, 9.393, 16.175], [8.227, 0.982, 17.007], [3.992, 6.812, 20.778], [9.277, 9.73, 17.357], [0.506, 8.06, 22.363], [5.756, 9.206, 22.79], [2.254, 0.156, 21.276], [7.504, 9.532, 20.972], [2.19, 2.589, 18.71], [7.546, 6.049, 17.102], [4.002, 9.537, 20.978], [3.808, 6.991, 18.705], [0.504, 2.813, 22.382], [2.296, 4.123, 17.446], [9.255, 6.762, 22.73], [0.405, 1.82, 18.552], [9.254, 5.393, 21.262], [2.254, 5.4, 21.267], [0.03, 6.598, 15.284], [6.067, 0.386, 19.034], [5.757, 3.959, 22.801], [9.267, 3.017, 18.961], [9.153, 7.511, 14.045], [5.752, 6.765, 22.728], [0.506, 1.564, 20.795], [7.504, 2.811, 22.379], [2.287, 8.215, 18.286], [1.453, 6.367, 13.965], [9.253, 9.203, 22.788], [0.592, 5.668, 17.131], [9.18, 4.443, 17.412], [9.256, 0.15, 21.271], [0.192, 8.099, 16.741], [7.502, 6.806, 20.774], [3.41, 5.85, 14.792], [2.306, 2.209, 14.372], [7.441, 5.695, 13.999], [3.91, 5.208, 12.855], [0.359, 3.204, 17.048], [7.954, 0.764, 15.146], [9.23, 5.047, 15.32], [4.507, 1.495, 15.992], [1.271, 4.752, 10.936], [2.218, 8.329, 13.577], [0.248, 7.078, 12.539], [6.274, 0.836, 12.412], [3.79, 5.856, 17.046], [3.492, 3.442, 12.28], [8.731, 0.144, 13.265]]}, "structure_after_r2SCAN": {"cell_angstrom": [10.5, 10.5, 28.0], "elements": "O O Si Si Si Si O Si O O O Si O O O O O O O O Si Si Si Si O O O O O O O Si O O O O O O Si O Si O O O Si Si Si Si O O Si Si Si O O O Si O O O O O O Si Si Si O O O O O O Hf O O O Hf O Hf O O Hf Hf O Hf O O O O Hf O Hf Hf O O O O O O O O O O O O O O O O Hf O O Hf Hf O Hf O O O O Hf Hf Hf O Hf Hf Hf Hf O O O O O O Hf O O O O Hf Hf O O Hf Li Dy O O Li O Dy Li Li Li O O Li O", "tags": "01000011111001110101001001000010001001101101101111101111101100010011000011211122222122212221112211222121211111121222211212121221121122211211212111111111111111", "positions_angstrom": [[1.488, 1.186, 6.998], [3.303, 1.31, 9.944], [5.208, 3.607, 6.342], [2.001, 6.512, 8.563], [0.108, 1.765, 7.693], [2.524, 10.424, 6.772], [1.979, 3.129, 11.231], [7.865, 0.591, 11.905], [5.508, 5.374, 15.02], [4.214, 2.176, 13.508], [4.439, 9.374, 10.149], [10.142, 4.735, 7.993], [2.964, 9.984, 8.291], [10.275, 9.306, 9.785], [2.08, 9.01, 11.479], [10.16, 8.897, 12.239], [0.076, 7.246, 5.199], [7.238, 8.944, 17.38], [6.92, 10.474, 6.211], [4.105, 7.506, 11.856], [5.449, 0.636, 6.545], [6.545, 5.991, 6.484], [4.843, 6.038, 11.744], [3.738, 6.014, 6.207], [5.057, 3.62, 7.959], [6.645, 3.727, 9.933], [7.717, 6.801, 5.728], [5.443, 2.107, 5.866], [2.614, 6.814, 5.375], [1.752, 9.341, 5.841], [2.53, 7.212, 9.873], [5.653, 4.68, 9.022], [9.348, 0.839, 7.184], [1.266, 7.563, 7.567], [8.459, 7.291, 10.045], [9.539, 5.99, 7.172], [3.376, 6.123, 7.792], [6.308, 6.316, 12.258], [9.135, 5.826, 10.476], [9.103, 8.836, 6.314], [3.337, 8.323, 10.732], [0.603, 1.903, 9.224], [10.342, 3.314, 7.212], [8.286, 2.07, 11.267], [7.473, 3.493, 11.299], [9.23, 7.217, 6.128], [5.806, 2.049, 13.324], [5.784, 9.569, 17.809], [4.756, 5.399, 10.201], [9.145, 4.704, 9.263], [1.752, 1.8, 10.414], [4.172, 0.146, 9.17], [9.61, 9.227, 13.834], [8.36, 4.853, 11.618], [0.083, 6.092, 11.016], [8.831, 9.54, 15.246], [0.594, 9.643, 11.17], [7.96, 9.428, 8.408], [0.969, 0.695, 11.35], [7.899, 9.856, 10.871], [6.523, 4.466, 5.916], [3.907, 4.44, 5.779], [3.986, 0.092, 6.025], [8.654, 8.91, 9.794], [1.427, 7.761, 5.95], [8.323, 10.082, 6.982], [6.515, 3.419, 12.648], [2.563, 0.633, 15.36], [5.176, 6.732, 6.017], [1.083, 5.178, 8.603], [6.45, 5.825, 8.135], [5.37, 0.556, 8.164], [7.619, 1.768, 18.459], [2.987, 7.837, 15.182], [7.447, 4.247, 20.77], [0.719, 9.259, 14.378], [5.66, 4.754, 16.951], [9.186, 5.664, 18.846], [7.448, 8.028, 22.149], [0.452, 6.781, 20.568], [3.948, 4.252, 20.78], [5.698, 5.363, 21.053], [3.946, 8.03, 22.155], [2.479, 4.15, 15.233], [5.698, 0.119, 21.062], [0.448, 4.251, 20.779], [9.197, 1.482, 22.542], [4.305, 3.267, 17.07], [2.196, 1.486, 22.549], [3.947, 2.782, 22.173], [5.698, 1.484, 22.539], [0.468, 7.045, 18.412], [7.452, 7.149, 18.488], [2.191, 5.576, 18.931], [2.198, 9.179, 22.586], [2.197, 3.931, 22.592], [4.725, 9.949, 16.694], [9.166, 0.385, 19.009], [9.194, 3.927, 22.591], [0.45, 9.505, 20.769], [3.94, 1.533, 20.586], [5.38, 8.222, 18.658], [2.196, 6.736, 22.533], [6.387, 1.767, 14.791], [7.446, 1.529, 20.584], [0.641, 0.048, 17.302], [9.257, 8.156, 18.656], [7.19, 3.448, 17.31], [5.658, 5.673, 18.82], [1.938, 9.388, 16.023], [8.284, 0.987, 16.822], [3.936, 6.781, 20.569], [9.244, 9.677, 17.187], [0.449, 8.029, 22.154], [5.7, 9.175, 22.581], [2.198, 0.125, 21.067], [7.448, 9.502, 20.763], [2.124, 2.54, 18.525], [7.491, 6.027, 16.863], [3.946, 9.506, 20.769], [3.758, 6.964, 18.508], [0.447, 2.782, 22.174], [2.245, 4.075, 17.27], [9.199, 6.732, 22.521], [0.339, 1.781, 18.344], [9.198, 5.362, 21.053], [2.197, 5.369, 21.058], [0.013, 6.521, 15.137], [6.009, 0.36, 18.794], [5.701, 3.928, 22.592], [9.214, 2.99, 18.774], [9.153, 7.466, 13.915], [5.696, 6.734, 22.52], [0.449, 1.534, 20.587], [7.447, 2.78, 22.17], [2.237, 8.189, 18.132], [1.417, 6.344, 13.8], [9.196, 9.172, 22.579], [0.548, 5.613, 16.968], [9.128, 4.383, 17.218], [9.199, 0.119, 21.062], [0.156, 8.047, 16.564], [7.446, 6.775, 20.565], [3.37, 5.827, 14.657], [2.253, 2.177, 14.214], [7.414, 5.752, 13.953], [3.894, 5.176, 12.746], [0.309, 3.155, 16.848], [7.964, 0.74, 14.996], [9.213, 4.977, 15.144], [4.467, 1.449, 15.857], [1.314, 4.769, 10.986], [2.17, 8.286, 13.456], [0.184, 7.063, 12.455], [6.304, 0.835, 12.328], [3.743, 5.815, 16.862], [3.529, 3.403, 12.208], [8.795, 0.18, 13.171]]}, "notes_on_the_results": {"known_limit": "Where our DFT code holds a lanthanide's 4f shell in the core, it uses pslibrary's PAW files with an added f projector. That projector was set by agreement with VASP, so a repeat in VASP isn't wholly independent. "}, "run_times": ["melt and quench of 2 cells with the learned potential PET-MAD, 64 runs (158 atoms): 2,567 to 4,824 s each on 4 vCPUs (AMD EPYC, Intel Xeon).", "r²SCAN relaxation in our DFT code, 128 runs (158 atoms): 110 to 700 s each on 16 vCPUs (AMD EPYC, Intel Xeon).", "HSE06 single point in our DFT code, 4 runs (158 atoms): 462 to 659 s each on 16 vCPUs (AMD EPYC)."]}